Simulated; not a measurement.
{"formula": "C22H22N2O6", "space_group": "P-1", "property": "effective masses", "method": {"name": "r²SCAN+rVV10 without spin–orbit coupling or phonons, as the bare bands' conductivity masses, averaged over each edge's carriers at 300 K", "program": "The DFT code and BoltzTraP2 26.3.1"}, "notes": ["A carrier's mass is the harmonic mean over directions.", "The distance to the next band is the least at one k-point, among the states within 0.1 eV of the edge.", "Values are capped at 50 mₑ. A heavier mass is only rough, and the interpolation's noise can make it far too light.", "Coordinates of k are in the reciprocal axes of the conventional cell.", "The remaining notes are on the crystal's structure and ground state.", "In a crystal of molecules, the gap in r²SCAN+rVV10 was typically 35 to 45% narrower than by G₀W₀ in our tests."], "structure": {"cell": {"a": 6.95, "b": 7.599, "c": 9.012, "alpha": 94.22, "beta": 97.38, "gamma": 99.59}, "sites": [["C", "2i", 0.0266, 0.3154, 0.4223], ["C", "2i", 0.0574, 0.6261, 0.3227], ["C", "2i", 0.0791, 0.5493, 0.6758], ["C", "2i", 0.085, 0.7453, 0.4525], ["C", "2i", 0.1584, 0.67, 0.2036], ["C", "2i", 0.2119, 0.9087, 0.4624], ["C", "2i", 0.2221, 0.0974, 0.8776], ["C", "2i", 0.2606, 0.5145, 0.6093], ["C", "2i", 0.2861, 0.8338, 0.214], ["C", "2i", 0.2786, 0.2006, 0.0296], ["C", "2i", 0.3127, 0.9528, 0.3426], ["H", "2i", 0.0369, 0.2026, 0.344], ["H", "2i", 0.0634, 0.0547, 0.8537], ["H", "2i", 0.1249, 0.6163, 0.7891], ["H", "2i", 0.1384, 0.5764, 0.1039], ["H", "2i", 0.2319, 1.0012, 0.563], ["H", "2i", 0.2734, 0.1835, 0.7934], ["H", "2i", 0.2969, -0.018, 0.8729], ["H", "2i", 0.3638, 0.8671, 0.1204], ["H", "2i", 0.3414, 0.3887, 0.4283], ["H", "2i", 0.4117, 0.0805, 0.3499], ["H", "2i", 0.4939, 0.6952, 0.8267], ["O", "2i", 0.1631, 0.2489, 0.1076], ["O", "2i", 0.4305, 0.593, 0.6627], ["O", "2i", 0.4734, 0.2355, 0.0712], ["N", "2i", 0.227, 0.3955, 0.4886]], "relaxed_in": "r²SCAN+rVV10", "starting_structure": "a measured one from the Crystallography Open Database"}, "values": {"electron_mass_mₑ": 5.7, "electron_masses_by_direction_mₑ": {"at 10° from the normal to the bc plane": 2.5, "at 7° from b": 9.0, "at 5° from the normal to the ab plane": "over 50"}, "electron_density_of_states_mass_mₑ": 6.8, "effective_density_of_conduction_states_at_300_K_per_cm3": 4.4e+20, "conduction_bottom_at": "zone-boundary point k = (0.5, −0.5, 0)", "distance_to_the_next_conduction_band_eV": 0.32, "hole_mass_mₑ": 4.9, "hole_masses_by_direction_mₑ": {"at 10° from [110]": 2.8, "at 15° from [1−10]": 4.3, "at 2° from the normal to the ab plane": "over 50"}, "hole_density_of_states_mass_mₑ": 5.1, "effective_density_of_valence_states_at_300_K_per_cm3": 2.9e+20, "valence_top_at": "zone-boundary point k = (0, 0.5, −0.5)", "distance_to_the_next_valence_band_eV": 0.23}, "ground_state": {"method": "r²SCAN+rVV10", "program": "dft", "energy_above_hull_meV_per_atom": 155, "magnetic_order": "none"}, "notes_on_the_results": {"notes": ["Electrons, whose edge lies at the zone-boundary point k = (0.5, −0.5, 0): 2.48 mₑ at 10° from the normal to the bc plane, 8.99 at 7° from b and 81 at 5° from the normal to the ab plane, with a harmonic mean of 5.70. Their density-of-states mass, with all bands and valleys, is 6.76 mₑ. At the edge's own wavevector, the next band lies 0.49 eV higher. Among the states within 0.1 eV of the edge, that vertical distance falls to about 0.32 eV.", "Holes, whose edge lies at the zone-boundary point k = (0, 0.5, −0.5): 2.77 mₑ at 10° from [110], 4.27 at 15° from [1−10] and 58 at 2° from the normal to the ab plane, with a harmonic mean of 4.90. Their density-of-states mass, with all bands and valleys, is 5.15 mₑ. At the edge's own wavevector, the next band lies 0.43 eV lower. Among the states within 0.1 eV of the edge, that vertical distance falls to about 0.23 eV.", "The remaining notes are on the crystal's structure and ground state.", "Its volume ends 9% smaller than in the measured structure from which it began. The calculation leaves out thermal and zero-point expansion."], "on_the_method": {"known_error": "We have no test on crystals of molecules or on bands as narrow as its electrons' and holes', whose masses depend strongly on the functional, and whose real carriers often hop as small polarons."}}, "run_times": {"this_property": ["r²SCAN+rVV10 single point with band energies, 4 runs (52 atoms, 24 k-points): from 20 s (bands at 61 k-points) to 54 s (bands at 320 k-points) on 16 vCPUs (Intel Xeon), summing to 2.9 min.", "BoltzTraP2, band interpolation and Boltzmann transport (52 atoms, 5 bands, 319 irreducible k-points): 2 s on 4 vCPUs (AMD EPYC).", "Together these used 47 vCPU-minutes."]}}